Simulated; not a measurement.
{"formula": "CaSeO3", "space_group": "P2_1/c", "property": "band gap", "method": {"name": "HSE06, without phonons or spin–orbit coupling, but for the values that name the coupling", "program": "dft"}, "notes": ["HSE06's band edges were sought on its k-mesh, at points where the ground state's bands lie at or near their edges, and where its own levels pointed to a narrower gap. So a place that symmetry doesn't fix is usually taken from those bands, and is only rough.", "Coordinates of k are in the reciprocal axes of the conventional cell."], "caution": "The crystal's structure or ground state is in some doubt; see the notes after the results.", "values": {"band_gap_eV": 5.82, "gap_type": "indirect", "valence_top_at": "zone-boundary point k = (0.5, 0.5, −0.5)", "conduction_bottom_at": "near k = (0, 0.22, 0)", "least_direct_gap_eV": 6.08, "least_direct_gap_at": "zone-boundary point k = (0.5, 0, 0)", "band_gap_with_spin_orbit_eV": 5.81}, "structure": {"cell": {"a": 6.399, "b": 6.795, "c": 8.186, "beta": 127.24}, "sites": [["Ca", "4e", 0.1501, 0.1283, 0.3755], ["Se", "4e", 0.3549, 0.6625, 0.5978], ["O", "4e", 0.086, 0.6853, 0.981], ["O", "4e", 0.2109, 0.028, 0.9309], ["O", "4e", 0.397, 0.5841, 0.813]], "relaxed_in": "r²SCAN", "starting_structure": "a calculated one from the Materials Project"}, "ground_state": {"method": "r²SCAN", "program": "dft", "energy_above_hull_meV_per_atom": 0, "band_gap_eV": 4.82, "magnetic_order": "none"}, "notes_on_the_results": {"notes": ["The gap with spin–orbit coupling is HSE06's, less the 0.01 eV that the coupling takes from the gap in r²SCAN on this structure.", "The remaining notes are on the crystal's structure and ground state.", "Learned potentials relaxed some other structures of this formula and put them higher, and DFT didn't calculate them, so one may still be lower."], "on_the_method": {"known_error": "In our tests on crystals other than halides to which it gave 4 to 6 eV, HSE06 missed 14 measured band gaps by 0.4 eV on average, nearly always too narrow, and 28 edges of absorption by as much, either way."}}, "run_times": {"this_property": ["HSE06 single point with band energies (20 atoms, 3×3×3 k-mesh, bands at 6 k-points): 67 s on 16 vCPUs (AMD EPYC).", "r²SCAN+SOC single point with band energies (20 atoms, 36 k-points, with a search for the band edges): 6.8 min on 16 vCPUs (AMD EPYC).", "Together these used 2.1 vCPU-hours.", "Of these, the runs added for a study of the band edges with spin–orbit coupling used 1.8 vCPU-hours."]}}